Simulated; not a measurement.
{"material": "amorphous Al₀.₅Y₀.₅O₁.₂₉N₀.₁₄ on GaN", "family": "amorphous insulators on GaN and silicon carbide", "design": {"channel": "GaN", "host": "Al", "guest": "Y", "share": 0.5, "nitrogen": 0.1}, "what": "one cell of amorphous Al₀.₅Y₀.₅O₁.₂₉N₀.₁₄", "formula": "Al23Y23N6O60", "method": "Quenched from the melt with the learned potential PET-MAD, which also gave the vibrations, and relaxed with its cell in r²SCAN (our DFT code). The gap with vibrations is from one snapshot, so its difference from the gap at rest is noisy. A gap is at Γ. It passes over one filled level for every 20 anions, and up to as many empty ones that are spread over fewer than ten atoms. The optical permittivity is from r²SCAN in VASP.", "check_against_measurements": {"summary": "Barriers for holes were compared with 18 photoemission values from three groups, mostly of simple oxides on GaN. A change of insulator within one group's values was 0.63 eV off, against 1.03 eV for predicting no change, but among the metal oxides alone it was hardly better than predicting no change. Barriers for electrons failed the same check (1.6 eV off, no better than no change), and oxynitrides, the interface's own dipole and the other properties are unchecked.", "properties": {"barrier for holes": {"bar": "missed, with an error in a change of 0.63 eV, where 0.5 was allowed and predicting no change gives 1.03", "least_change_taken_as_resolved": "0.65 eV"}}, "failed": {"barrier for electrons": "an error in a change of 1.63 eV, against a bar of 0.50 and 1.60 for predicting no change"}}, "known_limit": "Against 12 measured cases on GaN and SiC, ten of this method's conduction edges were within about 0.8 eV, as often high as low. MgO's was about 3 eV too low, and that of an oxide of Al and Ti 1.5 eV too high. So a change in the barrier for electrons between insulators was no better than predicting none.", "caveats": ["By our own rule, a cell is partly crystallised if its cations' strongest Bragg peak is over half a perfect crystal's. Glassy ones have 0.15 to 0.4 of it, and some lie between.", "The hybrid's gaps of these glasses can miss those of real films by about 2 eV either way. Silica's is 9.9 eV against a measured 8.9 (Afanas'ev and Stesmans, 2000), and MgO's barriers on GaN are 2.3 eV for holes and 0.1 for electrons, against a measured 1.2 and 2.8 (Supardan and colleagues, 2019)."], "quench_ps": 13.8, "partly_crystallised": false, "density_g_cm3": 4.112, "optical_permittivity_zz": 3.432, "gap_ev": {"r2scan": 3.583, "hse06": 4.473, "dielectric_dependent_pbe0": 5.551, "dielectric_dependent_pbe0_with_vibrations": 5.512}, "cations": {"Al": {"anions_around": 4.174, "median_bond_angstrom": 1.793}, "Y": {"anions_around": 6.565, "median_bond_angstrom": 2.318}}, "largest_force_left_ev_angstrom": 0.019, "structure_from_learned_potential": {"lattice_angstrom": [[11.454, 0.0, 0.0], [0.0, 11.454, 0.0], [0.0, 0.0, 11.454]], "sites_fractional": [["Al", 0.0114, 0.2343, 0.1439], ["O", 0.879, 0.9749, 0.5268], ["Y", 0.4617, 0.7769, 0.9459], ["O", 0.3518, 0.374, 0.7275], ["Y", 0.6633, 0.1988, 0.4241], ["Al", 0.3415, 0.1802, 0.394], ["Al", 0.6065, 0.5882, 0.0598], ["O", 0.6933, 0.5264, 0.1698], ["O", 0.6329, 0.4188, 0.724], ["N", 0.9133, 0.6027, 0.6238], ["O", 0.6786, 0.9798, 0.3829], ["Al", 0.1195, 0.04, 0.3282], ["Y", 0.7468, 0.3448, 0.0859], ["O", 0.8356, 0.3909, 0.8414], ["O", 0.0678, 0.7978, 0.9891], ["O", 0.0804, 0.0871, 0.4667], ["O", 0.3212, 0.8119, 0.0868], ["Y", 0.44, 0.7071, 0.2464], ["O", 0.3534, 0.766, 0.6217], ["Al", 0.319, 0.6969, 0.76], ["O", 0.8519, 0.1892, 0.3916], ["O", 0.1697, 0.483, 0.2446], ["Al", 0.1286, 0.7488, 0.2957], ["Al", 0.6241, 0.4626, 0.2915], ["O", 0.6428, 0.1546, 0.6164], ["O", 0.0376, 0.1009, 0.2135], ["O", 0.9413, 0.1795, 0.6284], ["O", 0.1562, 0.0888, 0.7617], ["O", 0.6701, 0.3201, 0.2675], ["O", 0.0685, 0.7125, 0.4342], ["Y", 0.7561, 0.8136, 0.9127], ["Y", 0.4698, 0.4591, 0.8577], ["O", 0.5873, 0.9131, 0.9081], ["O", 0.4535, 0.592, 0.0735], ["O", 0.4978, 0.1707, 0.8211], ["Al", 0.654, 0.6789, 0.4398], ["Al", 0.5056, 0.1927, 0.9733], ["Y", 0.602, 0.0066, 0.7446], ["Y", 0.2361, 0.6616, 0.5129], ["O", 0.8701, 0.8259, 0.751], ["N", 0.2898, 0.8269, 0.8472], ["O", 0.2753, 0.7232, 0.3336], ["Y", 0.3305, 0.9874, 0.163], ["Al", 0.8061, 0.8941, 0.419], ["O", 0.5127, 0.7403, 0.4708], ["O", 0.6433, 0.7295, 0.2843], ["Al", 0.0192, 0.5034, 0.2209], ["Al", 0.2092, 0.8496, 0.9792], ["Y", 0.7789, 0.2544, 0.711], ["Y", 0.6667, 0.9046, 0.1918], ["O", 0.4808, 0.904, 0.2507], ["Al", 0.1985, 0.4003, 0.3729], ["N", 0.796, 0.7469, 0.4741], ["O", 0.0325, 0.583, 0.9042], ["Y", 0.4559, 0.2285, 0.6405], ["Al", 0.6475, 0.4583, 0.5647], ["Al", 0.2302, 0.4529, 0.7841], ["O", 0.8012, 0.9764, 0.0468], ["Al", 0.9304, 0.6541, 0.477], ["O", 0.2704, 0.0629, 0.3254], ["O", 0.4419, 0.0073, 0.6306], ["O", 0.7508, 0.6488, 0.8055], ["O", 0.6492, 0.4859, 0.9531], ["O", 0.8667, 0.7443, 0.0559], ["O", 0.0475, 0.6727, 0.1884], ["O", 0.1001, 0.8539, 0.6651], ["O", 0.8503, 0.8715, 0.2672], ["O", 0.687, 0.5254, 0.4131], ["N", 0.8956, 0.2278, 0.0316], ["O", 0.7941, 0.0813, 0.8199], ["O", 0.1748, 0.9964, 0.0266], ["O", 0.9336, 0.5164, 0.0911], ["O", 0.1379, 0.2834, 0.0537], ["O", 0.0876, 0.3575, 0.4705], ["Y", 0.8207, 0.6702, 0.2269], ["O", 0.7581, 0.3497, 0.5424], ["Y", 0.1313, 0.2379, 0.6212], ["Y", 0.0226, 0.6907, 0.7491], ["Y", 0.2674, 0.9419, 0.6913], ["O", 0.6563, 0.1845, 0.0136], ["O", 0.4573, 0.3337, 0.0149], ["Y", 0.2207, 0.1547, 0.9357], ["Y", 0.3181, 0.4202, 0.1134], ["O", 0.927, 0.5532, 0.3459], ["O", 0.2095, 0.5945, 0.7129], ["O", 0.4851, 0.1295, 0.4119], ["O", 0.2961, 0.1979, 0.5416], ["O", 0.2913, 0.4912, 0.4661], ["O", 0.6306, 0.7396, 0.0533], ["O", 0.524, 0.374, 0.5031], ["Al", 0.7303, 0.5, 0.82], ["Al", 0.7931, 0.1143, 0.9746], ["O", 0.4778, 0.5096, 0.2962], ["O", 0.9758, 0.3503, 0.241], ["Y", 0.9044, 0.3744, 0.4227], ["N", 0.4679, 0.6493, 0.7896], ["Al", 0.4135, 0.4202, 0.4046], ["O", 0.6331, 0.8294, 0.664], ["Al", 0.9978, 0.6611, 0.0327], ["Al", 0.5229, 0.7176, 0.6433], ["Y", 0.002, 0.3967, 0.932], ["Al", 0.9324, 0.1109, 0.4878], ["N", 0.3251, 0.3164, 0.3162], ["O", 0.1153, 0.3511, 0.7813], ["O", 0.2787, 0.4762, 0.9286], ["O", 0.1137, 0.8975, 0.2668], ["Al", 0.7782, 0.7077, 0.6536], ["Y", 0.9791, 0.9258, 0.1209], ["O", 0.3892, 0.1076, 0.031], ["Y", 0.9639, 0.9813, 0.7037], ["Y", 0.505, 0.9406, 0.4556], ["O", 0.6401, 0.6146, 0.5989]]}, "structure_after_r2scan": {"lattice_angstrom": [[11.675, 0.155, 0.042], [0.155, 11.261, -0.129], [0.042, -0.129, 11.397]], "sites_fractional": [["Al", 0.9722, 0.2226, 0.148], ["O", 0.8922, 0.9714, 0.5052], ["Y", 0.463, 0.7835, 0.9741], ["O", 0.3384, 0.3737, 0.7462], ["Y", 0.6593, 0.1988, 0.4223], ["Al", 0.3433, 0.1854, 0.3922], ["Al", 0.6139, 0.588, 0.0606], ["O", 0.6932, 0.5139, 0.1688], ["O", 0.6201, 0.4217, 0.7214], ["N", 0.9472, 0.6003, 0.6031], ["O", 0.6869, 0.9839, 0.3729], ["Al", 0.1157, 0.0508, 0.3219], ["Y", 0.6901, 0.3258, 0.0886], ["O", 0.8333, 0.3921, 0.8155], ["O", 0.08, 0.7768, 0.9384], ["O", 0.0799, 0.0915, 0.4666], ["O", 0.2967, 0.8061, 0.0836], ["Y", 0.4544, 0.7266, 0.2698], ["O", 0.373, 0.7534, 0.6281], ["Al", 0.3339, 0.6944, 0.7705], ["O", 0.8464, 0.2012, 0.3961], ["O", 0.1641, 0.4845, 0.2507], ["Al", 0.1446, 0.7552, 0.2825], ["Al", 0.6235, 0.4699, 0.2979], ["O", 0.6354, 0.135, 0.6114], ["O", 0.0096, 0.0901, 0.218], ["O", 0.9372, 0.1745, 0.6296], ["O", 0.1438, 0.0733, 0.7472], ["O", 0.6436, 0.3181, 0.2745], ["O", 0.0705, 0.7252, 0.414], ["Y", 0.7646, 0.8113, 0.9014], ["Y", 0.4682, 0.4464, 0.8666], ["O", 0.5939, 0.9079, 0.9262], ["O", 0.4677, 0.6067, 0.0904], ["O", 0.5098, 0.2085, 0.8366], ["Al", 0.6569, 0.6867, 0.4401], ["Al", 0.4907, 0.1928, 0.9897], ["Y", 0.5865, 0.0234, 0.7803], ["Y", 0.2264, 0.68, 0.52], ["O", 0.8896, 0.8196, 0.7394], ["N", 0.3101, 0.8386, 0.8481], ["O", 0.2822, 0.7276, 0.3408], ["Y", 0.3141, 0.9885, 0.1522], ["Al", 0.81, 0.8897, 0.4058], ["O", 0.5237, 0.7793, 0.4421], ["O", 0.659, 0.7246, 0.28], ["Al", 0.0183, 0.4829, 0.2218], ["Al", 0.2071, 0.8469, 0.9656], ["Y", 0.7697, 0.2423, 0.707], ["Y", 0.6683, 0.9105, 0.1777], ["O", 0.4843, 0.8968, 0.1774], ["Al", 0.1978, 0.4059, 0.3817], ["N", 0.7974, 0.7495, 0.4865], ["O", 0.0675, 0.5465, 0.8966], ["Y", 0.4458, 0.2383, 0.6458], ["Al", 0.6345, 0.4606, 0.5649], ["Al", 0.2158, 0.4544, 0.8246], ["O", 0.8116, 0.9628, 0.0413], ["Al", 0.9417, 0.663, 0.4575], ["O", 0.2597, 0.0888, 0.3082], ["O", 0.4307, 0.0362, 0.6611], ["O", 0.7544, 0.6445, 0.7753], ["O", 0.6521, 0.4853, 0.9482], ["O", 0.8887, 0.7303, 0.0214], ["O", 0.0639, 0.7065, 0.1623], ["O", 0.126, 0.8272, 0.6453], ["O", 0.8561, 0.8538, 0.2577], ["O", 0.6962, 0.5236, 0.4173], ["N", 0.8533, 0.2294, 0.0404], ["O", 0.7677, 0.0816, 0.8275], ["O", 0.1569, 0.9911, 0.0174], ["O", 0.9564, 0.519, 0.0876], ["O", 0.0865, 0.2582, 0.0474], ["O", 0.0824, 0.3614, 0.4709], ["Y", 0.825, 0.6644, 0.1907], ["O", 0.7467, 0.3485, 0.5463], ["Y", 0.1272, 0.2416, 0.6214], ["Y", 0.0456, 0.6792, 0.7545], ["Y", 0.278, 0.9387, 0.6914], ["O", 0.6289, 0.1394, 0.0381], ["O", 0.4892, 0.3406, 0.0486], ["Y", 0.1928, 0.1596, 0.9273], ["Y", 0.3463, 0.4446, 0.1437], ["O", 0.9276, 0.5624, 0.3307], ["O", 0.2237, 0.594, 0.7364], ["O", 0.4799, 0.1216, 0.4181], ["O", 0.2915, 0.2099, 0.5394], ["O", 0.2836, 0.5017, 0.4756], ["O", 0.6651, 0.7297, 0.0492], ["O", 0.5162, 0.3755, 0.5083], ["Al", 0.7216, 0.4985, 0.8103], ["Al", 0.7749, 0.1022, 0.9825], ["O", 0.4789, 0.5212, 0.3102], ["O", 0.9624, 0.3438, 0.2495], ["Y", 0.8948, 0.3911, 0.4338], ["N", 0.4774, 0.6464, 0.8147], ["Al", 0.4093, 0.4322, 0.4155], ["O", 0.6029, 0.8542, 0.6727], ["Al", 0.0249, 0.6495, 0.0182], ["Al", 0.5283, 0.7185, 0.6752], ["Y", 0.9764, 0.3787, 0.9361], ["Al", 0.9318, 0.1165, 0.4812], ["N", 0.3307, 0.3287, 0.321], ["O", 0.1224, 0.3272, 0.8078], ["O", 0.2916, 0.4617, 0.9605], ["O", 0.1331, 0.9079, 0.2587], ["Al", 0.8226, 0.7027, 0.6453], ["Y", 0.9878, 0.9069, 0.1177], ["O", 0.3612, 0.1234, 0.0193], ["Y", 0.9884, 0.966, 0.6727], ["Y", 0.5434, 0.9574, 0.5091], ["O", 0.6063, 0.6184, 0.5828]]}, "run_times": ["r²SCAN and HSE06 on the channel's crystal in our DFT code (4 atoms): 11 s on 16 vCPUs (Intel Xeon).", "melt, quench and vibrations of the glass with PET-MAD, 6 runs (112 atoms): 2,210 to 2,856 s each on 4 vCPUs (AMD EPYC).", "r²SCAN relaxation of the glass in our DFT code, 6 runs (112 atoms): 178 to 834 s each on 16 vCPUs (AMD EPYC, Intel Xeon).", "levels of the glass in our DFT code, once with HSE06 and twice with dielectric-dependent PBE0, 6 runs (112 atoms): 197 to 397 s each on 16 vCPUs (AMD EPYC, Intel Xeon).", "melt and quench of the insulator on the channel with PET-MAD, 10 runs (293 atoms): 1,160 to 1,787 s each on 16 vCPUs (AMD EPYC, Intel Xeon).", "r²SCAN relaxation of the stack in our DFT code, 10 runs (383 atoms): 338 to 972 s each on 16 vCPUs (AMD EPYC, Intel Xeon)."]}